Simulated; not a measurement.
{"formula": "RuCuZn4", "space_group": "Cmmm", "property": "optical response and colour of a metal", "method": {"name": "r²SCAN", "program": "dft", "known_error": "In our tests on 21 metals, its reflectance near 633 nm missed the measured one by 4 percentage points in the median, but by 19 to 28 in copper, TiN and AuAl₂, and in an earlier test by 38 in VN."}, "notes": ["The spectrum is that of independent particles, without local fields or spin–orbit coupling. The free electrons' damping isn't calculated, but taken as 0.1 eV. The transitions between bands are smeared by 0.1 eV, and their lifetimes, which would smooth peaks and dips, are left out.", "A reflectance is a flat surface's at normal incidence, and the colour is that of its mirror reflection in daylight. They and ε are means over polarisations. The film is free-standing and has that mean ε, and the sunlight is AM1.5G. The sphere is far smaller than the wavelength, and a value for a range is a mean over photon energy.", "The lowest plasmon is taken as the first energy at which ε₁ rises through zero with an ε₂ under 2, or under 5 if that zero is sharp. The strongest peak of energy loss can lie far higher. Over 8 eV ε₁ often grazes zero, so the plasmon can be many eV wide, and another zero could have counted. Its energy hasn't been tested against measurement."], "values": {"unscreened_plasma_energy_of_free_electrons_eV": 4.71, "least_unscreened_plasma_energy_over_polarisations_eV": 3.83, "polarisation_of_plasmon_and_onset": "along c", "lowest_plasmon_eV": 13.37, "interband_onset_eV": null, "reflectance_percent": {"450 nm": 43, "550 nm": 47, "633 nm": 51, "650 nm": 51}, "permittivity_at_633_nm": {"ε1": -0.11, "ε2": 16}, "interband_ε2": {"0.5 eV": 60, "0.75 eV": 22, "1 eV": 11, "1.25 eV": 10, "1.5 eV": 16, "2 eV": 15, "3 eV": 11, "5 eV": 6.3}, "plasmonic_quality_−ε1/ε2_at_633_nm": 0.01, "colour_CIELAB": {"L*": 75, "a*": 1, "b*": 5, "C*": 5}, "sunlight_absorbed_by_an_opaque_piece_percent": 44, "daylight_through_a_10_nm_film_percent": 33, "width_of_hyperbolic_range_eV": 0.0, "absorption_of_a_small_sphere_in_water_um2_per_um3": {"400 to 700 nm": 21, "700 to 1350 nm": 6.8}, "mean_interband_ε2_from_800_to_2500_nm": 20}, "structure": {"cell": {"a": 5.39, "b": 8.547, "c": 4.207}, "sites": [["Ru", "2a", 0, 0, 0], ["Cu", "2b", 0.5, 0, 0], ["Zn", "4e", 0.25, 0.25, 0], ["Zn", "4h", 0.2485, 0, 0.5]], "relaxed_in": "r²SCAN", "starting_structure": "a calculated one from the Alexandria database"}, "ground_state": {"method": "r²SCAN", "program": "dft", "energy_above_hull_meV_per_atom": 106, "magnetic_order": "none"}, "notes_on_the_results": {"notes": ["The free electrons' plasma energy is 4.71 eV (3.8 along a, 4.1 along b and 5.9 along c). The plasmon is given for light polarised along c, where the crystal conducts best. That polarisation's ε₁ first rises through zero at 2.78 eV, but with an ε₂ of 6.3 that is too damped to count as a plasmon. The lowest zero that is sharp, or has little loss, is the plasmon at 13.37 eV.", "Up to 8 eV, the mean ε₂ of the transitions between bands has local peaks of 16 at 1.8 eV and 13 at 3.5 eV. For light polarised along c, the ε₂ of the transitions between bands is already over 1 at 0.3 eV, the lowest energy that is looked at, so no onset is given. A clear window, in which it stays under 1 just above the plasmon, is looked for only where the plasmon lies under 5 eV.", "At 633 nm, by axis, ε is 5.9 + 17i along a, −3.6 + 23i along b and −2.6 + 8.0i along c. Depending on the polarisation, it reflects 46% along a, 59% along b and 47% along c, a contrast of 13 points.", "The absorption of a small sphere of it in water has no strong, clear peak between 0.5 and 5 eV, but rises to 73 μm² per μm³ by 5 eV. The sphere's plasmon needs ε₁ near −3.5 and a small ε₂.", "From 1.02 eV to 3.27 eV, ε₁ is negative for one polarisation and positive for another, and that is the widest of several such stretches. But to count as hyperbolic it has to be larger in size than ε₂ in both, and no such range is 0.05 eV wide. Within that stretch it comes nearest at 1.24 eV, where ε is 5.0 + 10i along a, 12 + 15i along b and −25 + 7.4i along c."]}, "run_times": {"this_property": ["r²SCAN single point with independent-particle optics (6 atoms, 600 k-points, 300-point k-mesh for the optics, 78 bands, k·p interpolation between the k-points): 2.1 min on 4 vCPUs (Intel Xeon)."]}}